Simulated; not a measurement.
{"formula": "MgSc2O4", "space_group": "Fd-3m", "property": "effective masses", "method": {"name": "r²SCAN without spin–orbit coupling or phonons, as the bare bands' conductivity masses, averaged over each edge's carriers at 300 K", "program": "The DFT code and BoltzTraP2 26.3.1", "known_error": "In our tests against HSE06 with spin–orbit coupling, r²SCAN's mean masses were 8% off for the electrons of 12 semiconductors and 13% off for the holes of nine, which were mostly too light."}, "notes": ["The distance to the next band is the least at one k-point, among the states within 0.1 eV of the edge.", "The remaining notes are on the crystal's structure and ground state.", "The gap in r²SCAN is typically 20 to 30% too narrow, by our tests."], "values": {"electron_mass_mₑ": 0.97, "electron_density_of_states_mass_mₑ": 1.5, "effective_density_of_conduction_states_at_300_K_per_cm3": 4.7e+19, "conduction_bottom_at": "Γ", "distance_to_the_next_conduction_band_eV": 0.0, "hole_mass_mₑ": 2.7, "hole_density_of_states_mass_mₑ": 6.9, "effective_density_of_valence_states_at_300_K_per_cm3": 4.5e+20, "valence_top_at": "Γ", "distance_to_the_next_valence_band_eV": 0.0}, "structure": {"origin_choice": 2, "cell": {"a": 8.747}, "sites": [["Mg", "8a", 0.125, 0.125, 0.125], ["Sc", "16d", 0.5, 0.5, 0.5], ["O", "32e", 0.2589, 0.2589, 0.2589]], "relaxed_in": "r²SCAN", "starting_structure": "a calculated one from the Alexandria database"}, "ground_state": {"method": "r²SCAN", "program": "dft", "energy_above_hull_meV_per_atom": 45, "magnetic_order": "none"}, "notes_on_the_results": {"notes": ["Two bands meet at the conduction bottom.", "Three bands meet at the valence top."]}, "run_times": {"this_property": ["r²SCAN single point with band energies (14 atoms, 4×4×4 k-mesh, bands at 20 k-points): 6 s on 4 vCPUs (Intel Xeon).", "r²SCAN single point with band energies, 4 runs (14 atoms, 4×4×4 k-mesh): from 3 s (bands at 108 k-points) to 10 s (bands at 320 k-points) on 16 vCPUs, summing to 29 s.", "BoltzTraP2, band interpolation and Boltzmann transport (14 atoms, 8 bands, 282 irreducible k-points): 6 s on 4 vCPUs (AMD EPYC).", "Together these used 8.5 vCPU-minutes."]}}